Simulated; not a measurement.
{"formula": "VFe2Pt", "space_group": "P4/mmm", "property": "relaxed structure and formation energy", "method": {"name": "r²SCAN", "program": "dft", "known_error": "On magnetic metals in our tests, it missed measured formation enthalpies by 0.08 eV per atom and volumes by 2% on average. Its competing phases and elements may have used any of our builds. Put on one zero, their energies agreed within 0.13 meV per atom in nine of ten, but about one magnetic run in fifty ended in another state."}, "notes": ["A learned potential took the relaxation's first steps, and DFT finished it. No distortion of lower symmetry was looked for, except any that an order of spins or orbitals brings, so the crystal may be unstable against one.", "The values with spin–orbit coupling rest on a further run, with no atom moved and the spins started along c. All the others leave it out.", "The hull is built from a list of measured and predicted phases of these elements, in the same method. Most of those were relaxed by a learned potential and then loosely by DFT, which in a few left the potential's cell as it was.", "In our tests the cohesive energies of 22 transition metals missed by 0.4 eV per atom on average, and a compound carries its elements' errors in proportion.", "The states at the Fermi level are averaged over about 0.1 eV.", "The formation energy is relative to bcc V, ferromagnetic bcc Fe and fcc Pt.", "Our list of phases has no other structure of this formula, so none was compared.", "r²SCAN puts the magnetic metals Cr, Fe and Co too low in energy beside many of their compounds, so one that has been made can seem unstable, most of all where that element is among its competing phases. In our tests, the formation energies of CoSb, Co₂P, Zr₂Co, HfCo₂, FeGe, FeSi and Cr₃Si lay about 0.1 to 0.2 eV per atom above measured ones, but those of Pt's alloys with Cr or Fe (CrPt₃, FePt, FePt₃ and Fe₃Pt) lay about as far below.", "r²SCAN can give a metal moments that are too large, or that the real one lacks, and can choose the wrong order."], "structure": {"cell": {"a": 3.759, "c": 3.721}, "sites": [["V", "1a", 0, 0, 0], ["Fe", "2e", 0, 0.5, 0.5], ["Pt", "1c", 0.5, 0.5, 0]], "relaxed_in": "r²SCAN", "before_relaxation": {"source": "a calculated one from the Open Quantum Materials Database", "space_group": "P4/mmm", "cell": {"a": 3.733, "c": 3.689}, "sites": [["V", "1a", 0, 0, 0], ["Fe", "2e", 0, 0.5, 0.5], ["Pt", "1c", 0.5, 0.5, 0]]}}, "values": {"formation_energy_eV_per_atom": -0.315, "energy_above_hull_meV_per_atom": 36, "cohesive_energy_eV_per_atom": 5.24, "band_gap_eV": 0.0, "states_at_fermi_level_per_eV_per_atom": 0.61, "unenhanced_sommerfeld_coefficient_mJ_per_K2_per_mol_of_atoms": 1.45, "density_g_per_cm3": 11.3, "volume_Å3_per_atom": 13.14, "magnetic_order": "ferrimagnetic", "kind_of_order_is_decided_in_this_method": true, "net_moment_μB_per_formula_unit": 2.85, "formation_energy_with_spin_orbit_eV_per_atom": -0.313, "band_gap_with_spin_orbit_eV": 0.0, "states_at_fermi_level_with_spin_orbit_per_eV_per_atom": 0.63, "dimensions_of_bonding": 3, "is_polar": false, "nearest_neighbours_Å": {"Fe–Pt": 2.64, "V–Fe": 2.64}, "neighbours": {"V": "8 Fe at 2.64 Å and 4 Pt at 2.66 Å [cuboctahedron]", "Fe": "4 V at 2.64 Å, 4 Pt at 2.64 Å and 4 Fe at 2.66 Å [cuboctahedron]", "Pt": "8 Fe at 2.64 Å and 4 V at 2.66 Å [cuboctahedron]"}, "shortest_distances_of_other_pairs_Å": {"V–V": 3.72, "Pt–Pt": 3.72}, "lowest_mixture_of_other_formulas": [{"formula": "VPt", "space_group": "Pmma", "share_of_atoms": 0.433, "formation_energy_eV_per_atom": -0.678, "structure_is_from": "the Materials Project"}, {"formula": "Fe8Pt", "space_group": "R-3", "share_of_atoms": 0.3, "formation_energy_eV_per_atom": -0.118, "structure_is_from": "our own calculations"}, {"formula": "VFe7", "space_group": "I4/mmm", "share_of_atoms": 0.267, "formation_energy_eV_per_atom": -0.08, "structure_is_from": "our own calculations"}], "energy_above_that_mixture_meV_per_atom": 36}, "notes_on_the_results": {"notes": ["The relaxed crystal is itself among the listed phases, one from OQMD."]}, "run_times": {"relaxation_and_ground_state": ["The learned potential PET-OMat, first guess at the structure, which DFT may not use (4 atoms): 6 s on 4 vCPUs (Intel Xeon).", "r²SCAN single point (4 atoms, 180 k-points, spin-polarised): 10 s on 4 vCPUs (AMD EPYC).", "r²SCAN relaxation (4 atoms, 686 k-points, spin-polarised, 6 steps): 13 s on 4 vCPUs (AMD EPYC).", "r²SCAN relaxation, 4 runs (spin-polarised): from 15 s (8 atoms, 384 k-points, 4 steps) to 18 s (8 atoms, 810 k-points, 6 steps) on 16 vCPUs (AMD EPYC), summing to 67 s.", "r²SCAN single point, 9 runs (light settings): from 6 s (4 atoms, 864 k-points) to 48 s (8 atoms, 432 k-points, spin-polarised) on 4 vCPUs (AMD EPYC), summing to 3.5 min.", "r²SCAN single point (8 atoms, 432 k-points, spin-polarised, light settings): 12 s on 16 vCPUs (AMD EPYC).", "r²SCAN single point with band energies (4 atoms, 3,888 k-points, bands at 356 k-points, spin-polarised): 13 s on 16 vCPUs (AMD EPYC).", "r²SCAN single point with density of states (4 atoms, 2,662 k-points, spin-polarised): 24 s on 4 vCPUs (AMD EPYC).", "r²SCAN+SOC single point with density of states (4 atoms, 2,662 k-points): 27 s on 16 vCPUs (AMD EPYC).", "Together these used 49 vCPU-minutes."]}}